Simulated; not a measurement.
{"formula": "NaPO3", "space_group": "P-1", "property": "point defect", "of": {"defect": "interstitial Cu"}, "method": {"name": "HSE06 supercell at one k-point, with the atoms held where r²SCAN left them after a search in PBEsol, and corrected for its size", "program": "VASP 6.6.1, with our DFT code for the band gap and the permittivities, and pydefect 0.10.1 for the correction", "known_error": "Twelve levels of V to Ni in five semiconductors, none an oxide or halide, lay 0.2 eV too near the valence band on average and up to 0.75."}, "notes": ["Charges from +3 to −1 were calculated, in a supercell of 90 atoms whose images lie 10.0 Å apart. There, at one mean-value k-point, away from Γ, VASP relaxed 13 defect structures with PBEsol, and then, with r²SCAN, the best at each charge that the defect held. A relaxation stops, often at its first step in the second functional, once it is predicted to gain under 4 meV more in the first or 8 meV in the second, and that gain is counted. One that runs out of steps may have up to 50 meV left. The size correction (after Kumagai and Oba) uses a static permittivity of 4.6 to 5.8 by axis.", "VASP then ran HSE06 on four of the defect's structures and on the perfect cell, with the atoms held. Those are the states that were stable in r²SCAN or might become so, with any other spin that lay lowest in PBEsol but that neither of the two could hold, and the hybrid hasn't tested any other charge. The valence-band top is the perfect cell's highest level, moved by r²SCAN's step from its k-point to the true top, and the gap of 7.2 eV is HSE06's by our DFT code.", "Where Cu has a partly filled d or f shell, its levels are less sure, since its structures and spins come from semilocal functionals, and a hybrid too can misplace such a shell.", "Each charge's spin was chosen at a k-point that splits degenerate levels, and in PBEsol unless another came close there, so a higher one may be the true one. Only its likeliest places were calculated, so a lower one may have been missed. Only the nearest neighbours are listed, so longer bonds may be left out.", "The remaining notes are on the crystal's structure and ground state.", "The gap in r²SCAN is typically 20 to 30% too narrow, by our tests."], "caution": "Some of these results are doubtful; see the notes after them.", "structure": {"cell": {"a": 7.017, "b": 7.066, "c": 7.832, "alpha": 93.61, "beta": 103.12, "gamma": 90.01}, "sites": [["Na", "2i", 0.0551, 0.2516, 0.2799], ["Na", "2i", 0.256, 0.4769, 0.0148], ["Na", "2i", 0.4215, 0.7434, 0.7017], ["P", "2i", 0.0405, 0.7369, 0.3187], ["P", "2i", 0.2806, 0.9461, 0.1162], ["P", "2i", 0.3792, 0.2644, 0.6784], ["O", "2i", 0.0431, 0.5623, 0.2016], ["O", "2i", 0.1271, 0.7334, 0.5099], ["O", "2i", 0.132, 0.9133, 0.2424], ["O", "2i", 0.1772, 0.1839, 0.7105], ["O", "2i", 0.2424, 0.8062, 0.962], ["O", "2i", 0.2755, 0.1541, 0.0956], ["O", "2i", 0.3658, 0.2694, 0.4873], ["O", "2i", 0.4415, 0.4381, 0.7968], ["O", "2i", 0.4893, 0.9124, 0.247]], "relaxed_in": "r²SCAN", "starting_structure": "a calculated one from the Materials Project"}, "values": {"host_band_gap_eV": 7.2, "stable_charges": [2, 1, -1], "transition_levels": [{"charges": "+2/+1", "above_valence_band_eV": 1.62, "below_conduction_band_eV": 5.58}, {"charges": "+1/-1", "above_valence_band_eV": 5.06, "below_conduction_band_eV": 2.14}]}, "ground_state": {"method": "r²SCAN", "program": "our DFT code", "energy_above_hull_meV_per_atom": 0, "magnetic_order": "none"}, "notes_on_the_results": {"notes": ["As the Fermi level rises through the gap, the defect's charge goes from +2 to +1, then −1. (+2/+1) lies 1.62 eV above the valence-band top and 5.58 eV below the conduction-band bottom. (+1/−1) lies 5.06 eV above the valence-band top and 2.14 eV below the conduction-band bottom. It takes more than one electron at once (negative U), and there the charge 0 lies 0.89 eV higher.", "Counting from the valence-band top, the study from r²SCAN's energies, in the same gap, has (+2/+1) at 1.61 eV; (+1/−1) at 4.89 eV.", "At a charge of +1, it has 3 O at 1.95 to 2.37 Å. At a charge of +2, with one unpaired electron and 73% of the atoms' spin on one Cu, it has 4 O at 1.94 to 2.10 Å. At a charge of −1, it has 2 O at 1.93 to 2.30 Å and 1 P at 2.10 Å, and one P atom has moved 0.9 Å towards it.", "HSE06 often makes so wide a gap too narrow, by a few tenths of an eV or, in the widest, by over 2 eV, so levels may lie further from one edge or both than is given, and one just inside the true gap may be missed."]}, "run_times": {"this_property": ["Our DFT code, r²SCAN single point (30 atoms, 24 k-points): 26 s on 4 vCPUs (Intel Xeon Platinum 8259CL).", "Our DFT code, HSE06 single point with band energies (30 atoms, 18 k-points, bands at 1 k-point): 1.8 min on 16 vCPUs (AMD EPYC).", "Our DFT code, r²SCAN single point with band energies (30 atoms, 48 k-points, bands at 4 k-points): 10 s on 16 vCPUs (AMD EPYC).", "Our DFT code, r²SCAN DFPT Γ-point phonons, permittivity and Born charges with their ground state (30 atoms, 24 k-points, further k-points of its own for the field's response): 53 s on 16 vCPUs (AMD EPYC).", "pydefect, finite-size charge corrections, 18 runs: 2 to 4 s each on 4 vCPUs (AMD EPYC), summing to 49 s.", "Its runs, timed or not, include those on the perfect crystal, and the semilocal search for the defect's structures."]}}